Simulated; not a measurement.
{"formula": "K2S2O6", "space_group": "P321", "property": "large polarons", "method": {"name": "r²SCAN, by Fröhlich's model and Feynman's solution of it, from the band masses, the Born charges and the vibrations at Γ", "program": "dft", "known_error": "In our tests on six simple semiconductors and halides, the electrons' coupling lay within 20% of the value that follows from measurements in five (listed by Devreese, arXiv:cond-mat/0004497) and was half of it in CuCl (whose measured phonon we took from memory), and holes, edges of d or f bands and compounds of Pb, Bi or Po weren't tested."}, "notes": ["Masses are in electron masses, at the polar phonons' energy from each band edge, and α is the Fröhlich coupling. The model leaves out short-range forces, which can trap a carrier whatever its α.", "The remaining notes are on the crystal's structure and ground state.", "The gap in r²SCAN is typically 20 to 30% too narrow, by our tests."], "caution": "Some of these results are doubtful; see the notes after them.", "values": {"electron_frohlich_coupling": null, "electron_polaron_binding_meV": null, "electron_polaron_mass_m_e": null, "hole_frohlich_coupling": null, "hole_polaron_binding_meV": null, "hole_polaron_mass_m_e": null, "mean_longitudinal_polar_phonon_meV": null}, "structure": {"cell": {"a": 9.767, "c": 6.305}, "sites": [["K", "3e", 0.2902, 0, 0], ["K", "3f", 0.616, 0, 0.5], ["S", "2c", 0, 0, 0.3261], ["S", "2d", "1/3", "2/3", 0.2378], ["S", "2d", "1/3", "2/3", 0.8942], ["O", "6g", 0.0257, 0.8702, 0.7345], ["O", "6g", 0.1672, 0.6005, 0.8382], ["O", "6g", 0.2073, 0.5088, 0.2984]], "relaxed_in": "r²SCAN", "starting_structure": "a measured one from the Crystallography Open Database"}, "ground_state": {"method": "r²SCAN", "program": "dft", "energy_above_hull_meV_per_atom": 27, "magnetic_order": "none"}, "notes_on_the_results": {"notes": ["A vibration at Γ is too near zero to tell whether the crystal would distort. It lies at 27i cm⁻¹, and its kinetic energy is 66% O and 25% K.", "ε∞ is 2.19. What follows is for the undistorted crystal, and leaves out any vibration that stays imaginary with the long wave's own field. By the others, 1/ε∞ − 1/ε₀, as a mean over directions, is 0.244. The longitudinal polar modes that screen most lie between 14 and 156 meV. One mean stands for them only roughly. Of all this, only ε∞ counts as a value.", "Electrons, at A: the conductivity mass is 2.4, and α uses ⟨√m⟩² = 2.4. Summed over the polar modes, α is 8.40, and with a mean phonon of 33 meV the length √(ħ/2mω) is 7.0 Å. The polaron is bound by 341 meV, and its mass is 100. The polaron's binding and mass are unsure, since so strongly coupled a carrier may well trap itself and hop, which a large polaron's model doesn't describe. None of these numbers for the electrons counts as a value, since the crystal may distort.", "Holes, at A: the conductivity mass is 2.6, and α uses ⟨√m⟩² = 6.8, over 2 bands. Summed over the polar modes, α is 13.94, and with a mean phonon of 33 meV the length √(ħ/2mω) is 4.1 Å. The polaron is bound by 773 meV, and its mass is 17000. With the band's anisotropy, the coupling is taken to add to the polaron's mass as α = 24.50 would in a round band. The bands' mixing, which is left out, would make the polaron heavier. By direction and band, the masses run from about 0.94 to 97 or more, so one mass stands for them only roughly. The polaron's binding and mass are unsure, since so strongly coupled a carrier may well trap itself and hop, which a large polaron's model doesn't describe. None of these numbers for the holes counts as a value, since the crystal may distort."]}, "run_times": {"this_property": ["r²SCAN DFPT Γ-point phonons, permittivity and Born charges with their ground state (30 atoms, 36 k-points, further k-points of its own for the field's response): 84 s on 16 vCPUs (AMD EPYC).", "r²SCAN single point with band energies, 3 runs (30 atoms, 36 k-points): from 13 s (bands at 26 k-points) to 30 s (bands at 56 k-points) on 16 vCPUs, summing to 59 s.", "r²SCAN single point with band energies (30 atoms, 36 k-points, bands at 4 k-points): 28 s on 4 vCPUs (Intel Xeon).", "Together these used 40 vCPU-minutes."]}}